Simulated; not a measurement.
{"formula": "Rb6I5", "space_group": "C2/m", "property": "refractive index and optical absorption", "method": {"name": "r²SCAN+rVV10 by independent particles, moved to HSE06's gap, without excitons, local fields, phonons or spin–orbit coupling", "program": "dft", "known_error": "We have no test on magnets, and in our tests on 54 other crystals with direct gaps over 1.2 eV, it missed the refractive index measured below the gap by 3% on average."}, "notes": ["In a magnet one shift for all transitions is crude, and those within an ion's own shell, which colour many such crystals, are missing. If p, d or f levels of I form a band edge, spin–orbit coupling mixes them, which can brighten a weak or forbidden transition, though not one that parity forbids.", "The onsets share the error of HSE06's gap. We have no test on such magnets, and in our tests on 44 magnetic insulators of 3d metals HSE06 missed the measured gap by 0.7 eV on average.", "The remaining notes are on the crystal's structure and ground state.", "r²SCAN+rVV10 can choose the wrong magnetic order, or give one to a crystal that really has none."], "caution": "Some of these results are doubtful; see the notes after them.", "structure": {"cell": {"a": 8.93, "b": 15.453, "c": 8.928, "beta": 109.55}, "sites": [["Rb", "4i", 0.2552, 0, 0.7495], ["Rb", "8j", 0.2452, 0.3364, 0.7457], ["I", "2a", 0, 0, 0], ["I", "4g", 0, 0.33, 0], ["I", "4h", 0, 0.1659, 0.5]], "relaxed_in": "r²SCAN+rVV10", "starting_structure": "a calculated one from the Alexandria database"}, "values": {"refractive_index_at_long_wavelengths": 1.97, "electronic_permittivity": 3.88, "refractive_index_at_589_nm": 1.27, "refractive_index_at_589_nm_by_polarisation": {"along b": 1.22, "nearly perpendicular to the ab plane": 1.22, "at 7° from a": 1.38}, "birefringence_at_long_wavelengths": 0.038, "birefringence_at_589_nm": 0.161, "abbe_number": null, "onset_of_direct_absorption_at_1_per_μm_eV": 0.82, "onset_above_band_gap_eV": 0.18, "onset_of_direct_absorption_at_10_per_μm_eV": 0.88, "direct_absorption_at_589_nm_per_μm": 8.4, "efficiency_of_an_ideal_solar_cell_0.5_μm_thick_by_direct_absorption_percent": 10.1}, "ground_state": {"method": "r²SCAN+rVV10", "program": "dft", "energy_above_hull_meV_per_atom": 30, "magnetic_order": "antiferromagnetic"}, "notes_on_the_results": {"notes": ["Every transition is moved up by 0.07 eV, which makes the least direct gap 0.82 eV, as in HSE06. The band gap in HSE06 is 0.63 eV, and without phonons nothing is absorbed between the two.", "The transition across r²SCAN+rVV10's least direct gap is weak: its Kane energy 2|p|²/m is 0.40 eV, as a mean over polarisations. No transition at that point up to 3.0 eV higher has a mean Kane energy of 1 eV.", "The polarisations' onsets lie close together: their spread, from where one reaches 1 per μm to where all do, is 0.04 eV.", "Up to 8 eV, the mean ε₂, smoothed by 0.1 eV, has peaks of 2.6 at 0.9 eV, 3.6 at 1.7 eV, 0.58 at 4.6 eV and 3.6 at 6.6 eV.", "Light of 589 nm lies above the direct gap, so the index there is the real part of a complex one, which we haven't tested and which can change fast with the wavelength. The mean index rises by 0.0831 from 656 to 486 nm, for an Abbe number of 3.4, which doesn't count, since the crystal absorbs at or near those wavelengths.", "The mean indices, the absorption, its onsets and the efficiency are from n and k averaged over the three principal polarisations, whose permittivities are the eigenvalues of the complex tensor. The electronic permittivity is the mean of those eigenvalues in the static limit, and so needn't be the mean index squared. At 589 nm the three polarisations have indices of 1.22, 1.22 and 1.37, and coefficients 4πk/λ of 12, 5.6 and 7.9 per μm. Where the polarisations differ much, a real film or powder can be far from their mean, depending on its grains' size and orientation.", "Sunlight (AM1.5G) offers 61.3 mA/cm² above the band gap of 0.63 eV, of which a film 500 nm thick on a mirror, with no reflection at its front, absorbs 31.8 by direct transitions. With only the radiative loss of a perfect absorber with that gap, a film's efficiency would be 10.1%.", "The remaining notes are on the crystal's structure and ground state.", "Each spin is spread over several atoms or lies between them. The spin density's absolute value adds up to 0.93 μB per formula unit, and the moments within atomic spheres, without their signs, to 0.11. The state that counts as parallel spins has a net moment of 1.00 μB per formula unit."]}, "run_times": {"this_property": ["HSE06 single point with band energies (22 atoms, 4 k-points, bands at 3 k-points, spin-polarised): 35 s on 32 vCPUs (Intel Xeon).", "r²SCAN+rVV10 single point with independent-particle optics, 2 runs (22 atoms, 45 k-points, spin-polarised): 3.2 min (1 k-point for the optics, 44 empty bands) and 94 min (186 empty bands, k·p interpolation between the k-points) on 16 vCPUs (Intel Xeon).", "Together these used 26 vCPU-hours."]}}